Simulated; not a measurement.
{"material": "amorphous Ta₆₄Mg₃₆ oxide", "nominal_atomic_percent": {"Mg": 12.16, "O": 66.22, "Ta": 21.62}, "how_its_cells_were_made": "The learned potential PET-MAD-S 1.6 cooled 6 melts of about 102 atoms (starting temperature 4000 to 4500 K) at 88 to 99 K/ps, with its pressure corrected to DFT's, to 45% of their starting temperature, and then to 300 K in a few ps. VASP, in r²SCAN+rVV10 without spin, then relaxed each glass's atoms and volume at 0 K. Springs kept the hot anions from pairing. So fast a quench leaves more disorder than a real glass has, and the composition may really crystallise or unmix.", "cell": "Number 5 of 6. One cell's values scatter about the glass's.", "atoms_in_the_cell": {"Mg": 13, "O": 68, "Ta": 22}, "structure": {"method": "A learned potential's quench, last relaxed in r²SCAN+rVV10 by our DFT code.", "cubic_cell_side_angstrom": 10.724, "positions_angstrom": {"Mg": [[0.19, 9.07, 3.1], [8.21, 1.33, 7.74], [10.43, 5.72, 10.24], [10.42, 9.84, 0.18], [5.51, 10.01, 7.06], [6.91, 2.45, 0.23], [6.37, 0.68, 4.48], [8.58, 6.79, 7.68], [3.57, 5.73, 3.51], [9.94, 1.4, 4.26], [2.06, 3.51, 5.02], [3.45, 8.56, 3.87], [9.66, 2.12, 10.37]], "O": [[2.73, 7.79, 10.09], [6.98, 10.62, 8.36], [5.32, 3.6, 8.06], [1.6, 2.98, 8.5], [3.42, 1.37, 2.46], [0.45, 2.34, 2.78], [0.29, 10.35, 6.87], [5.4, 1.12, 6.23], [0.79, 8.62, 1.24], [5.19, 1.78, 0.81], [4.94, 6.73, 9.61], [2.09, 2.79, 0.87], [0.24, 5.09, 3.26], [8.62, 3.76, 4.46], [4.09, 9.53, 8.5], [0.41, 0.95, 0.31], [0.48, 3.59, 6.34], [5.37, 4.29, 2.09], [2.14, 5.53, 5.13], [8.39, 8.95, 0.83], [7.11, 9.95, 5.67], [7.85, 3.21, 1.77], [9.0, 4.73, 8.02], [9.75, 7.53, 3.58], [7.49, 5.75, 3.09], [2.06, 7.16, 3.12], [9.41, 8.34, 6.73], [8.05, 0.78, 0.43], [10.09, 1.52, 8.57], [1.37, 5.76, 0.79], [6.54, 7.08, 1.16], [5.92, 2.61, 4.2], [6.66, 4.6, 10.33], [9.93, 10.12, 4.66], [10.33, 7.08, 8.85], [3.45, 9.86, 5.36], [4.85, 7.69, 6.98], [3.96, 4.1, 10.5], [1.86, 8.0, 7.57], [2.31, 0.67, 7.33], [9.32, 6.41, 0.93], [7.88, 2.62, 9.27], [5.94, 10.65, 2.71], [5.78, 9.81, 0.07], [7.34, 3.16, 6.74], [9.99, 10.59, 2.17], [3.68, 8.96, 1.94], [1.2, 9.85, 9.32], [4.71, 7.16, 4.32], [7.79, 8.95, 3.2], [1.11, 8.39, 5.03], [9.41, 9.64, 9.23], [10.33, 3.85, 0.4], [7.4, 7.85, 8.94], [10.01, 5.77, 5.76], [3.88, 6.29, 1.53], [6.77, 5.78, 7.39], [2.78, 3.97, 2.98], [7.49, 7.24, 5.34], [8.11, 1.1, 3.56], [9.49, 1.92, 6.2], [3.81, 1.74, 9.13], [1.63, 10.42, 3.35], [3.5, 3.22, 6.47], [1.2, 1.47, 5.21], [3.09, 5.49, 8.2], [2.9, 0.14, 0.35], [5.51, 4.8, 5.19]], "Ta": [[3.48, 7.33, 8.36], [8.55, 8.93, 5.09], [0.85, 4.13, 1.77], [1.48, 1.0, 1.83], [8.27, 7.23, 2.11], [2.29, 7.51, 1.17], [5.82, 6.6, 5.74], [5.37, 5.87, 0.44], [1.65, 10.29, 5.41], [0.61, 1.76, 7.24], [4.66, 10.52, 1.34], [3.37, 3.56, 8.64], [5.37, 2.96, 6.09], [7.52, 9.43, 9.73], [7.12, 3.91, 3.23], [0.65, 6.49, 4.59], [2.89, 0.05, 9.09], [8.11, 10.62, 2.12], [3.93, 3.05, 1.54], [9.33, 3.97, 6.19], [7.12, 4.23, 8.52], [0.1, 8.75, 8.1]]}}, "density": {"method": "The volume that VASP's r²SCAN+rVV10 gave after the learned potential's quench.", "known_error": "It was 4% from the measured density (root mean square) in 45 oxide glasses and dense films.", "g_per_cm3": 7.25}, "thermal_conductivity": {"method": "Calculated by the harmonic theory of Allen and Feldman, in r²SCAN+rVV10 without spin, by our plane-wave PAW DFT code. That relaxed the cell's atoms again at its volume, to 0.003 eV/Å, and found its force constants by perturbation theory, at 500 eV and Γ. They were interpolated to 4×4×4 wavevectors, with the long-ranged forces of the Born charges. A mode's diffusivity sums its couplings to the others by the heat flux, and we gave that sum's delta function a Gaussian's standard deviation of 1.1 meV, which is four spacings of the lower half of the modes. The modes have Bose–Einstein statistics, and the structure is frozen at every temperature. Anharmonicity, the long free paths of sound waves, any electrons' heat and a film's interfaces are left out.", "known_error": "It usually reads low, and it failed its check on films. For about 55 bulk oxide glasses at room temperature, it gave a median 0.8 of the measured value, and 0.65 to 1.1 for eight in ten. About a quarter of those were measured as diffusivities, which we multiplied by our own heat capacities. For 19 oxide and nitride films the median was 0.8 too, but that range was 0.5 to 1.6, and it predicted the changes between one laboratory's films no better than assuming none. In–Zn and In–Ga–Zn oxides read 0.45 to 0.75, and no oxide of Hf or Zr could be checked. Other temperatures are nearly unchecked, and the cold values can be much lower still, as Si₃N₄'s was at 100 K.", "at_300_k_w_per_m_k": 0.872, "along_x_y_and_z_at_300_k_w_per_m_k": [0.866, 0.914, 0.836], "by_temperature_w_per_m_k": {"100 K": 0.409, "150 K": 0.584, "200 K": 0.713, "250 K": 0.805, "300 K": 0.872, "400 K": 0.957, "500 K": 1.01, "600 K": 1.03}}, "dielectric_response": {"method": "Perturbation theory in r²SCAN+rVV10 by our DFT code, on a shifted 2×2×2 mesh, with the ions' part from the harmonic modes at Γ. One soft mode can dominate that part in a cell.", "known_error": "These weren't themselves checked against measurements. In 356 oxide cells both constants were a median 2% above those of a method in VASP, whose static constant erred by about 25% against measured oxides. That one was 1.6 to 1.8 times too high for five of nine films with much La or Zr, and only 0.4 to 0.6 of the four highest measured constants, those of Nb₂O₅, SrTa₂O₆, LaLuO₃ and a bismuth borate.", "electronic_dielectric_constant": 4.22, "static_dielectric_constant": 21.0, "mean_born_charges_e": {"Mg": 2.3, "O": -2.37, "Ta": 5.97}}, "run_times": ["r²SCAN+rVV10 relaxation, perturbation theory with a field and Allen–Feldman sums in our DFT code (103 atoms): 511 s on 16 vCPUs (AMD EPYC)."]}